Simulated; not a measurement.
{"material": "amorphous Zn₀.₉Ta₀.₁O₁.₁₅ on 4H-SiC", "family": "amorphous insulators on GaN and silicon carbide", "design": {"channel": "4H-SiC", "host": "Zn", "guest": "Ta", "share": 0.1, "nitrogen": 0}, "what": "one periodic stack of amorphous Zn₀.₉Ta₀.₁O₁.₁₅ and 4H-SiC(0001), with two interfaces", "formula": "Ta6Zn51C120H24O78Si120", "method": "Quenched from the melt with the learned potential PET-MAD, and partly relaxed in r²SCAN with the channel's inner planes held. The barriers use this stack's line-up, HSE06 edges for the channel, and dielectric-dependent PBE0 edges for the vibrating glass. The channel is two mirrored halves, whose backs are capped with hydrogen and face each other across a gap.", "check_against_measurements": {"summary": "Barriers for holes were compared with 18 photoemission values from three groups, mostly of simple oxides on GaN. A change of insulator within one group's values was 0.63 eV off, against 1.03 eV for predicting no change, but among the metal oxides alone it was hardly better than predicting no change. Barriers for electrons failed the same check (1.6 eV off, no better than no change), and oxynitrides, the interface's own dipole and the other properties are unchecked.", "properties": {"barrier for holes": {"bar": "missed, with an error in a change of 0.63 eV, where 0.5 was allowed and predicting no change gives 1.03", "least_change_taken_as_resolved": "0.65 eV"}}, "failed": {"barrier for electrons": "an error in a change of 1.63 eV, against a bar of 0.50 and 1.60 for predicting no change"}}, "known_limit": "Against 12 measured cases on GaN and SiC, ten of this method's conduction edges were within about 0.8 eV, as often high as low. MgO's was about 3 eV too low, and that of an oxide of Al and Ti 1.5 eV too high. So a change in the barrier for electrons between insulators was no better than predicting none.", "caveats": ["By our own rule, a cell is partly crystallised if its cations' strongest Bragg peak is over half a perfect crystal's. Glassy ones have 0.15 to 0.4 of it, and some lie between.", "The hybrid's gaps of these glasses can miss those of real films by about 2 eV either way. Silica's is 9.9 eV against a measured 8.9 (Afanas'ev and Stesmans, 2000), and MgO's barriers on GaN are 2.3 eV for holes and 0.1 for electrons, against a measured 1.2 and 2.8 (Supardan and colleagues, 2019)."], "quench_ps": 13.8, "partly_crystallised": false, "strongest_bragg_peak_of_the_cations": 0.199, "barriers_ev": {"electrons": -1.687, "holes": 2.112}, "r2scan_gap_at_one_k_point_ev": 0.92, "largest_force_left_ev_angstrom": 0.157, "structure_from_learned_potential": {"lattice_angstrom": [[9.228, 5.328, 0.0], [-9.228, 5.328, 0.0], [0.0, 0.0, 48.327]], "sites_fractional": [["Si", 0.0026, 0.508, 0.5677], ["Si", 0.1684, 0.839, 0.5678], ["Si", 0.0001, 0.0035, 0.5673], ["Si", 0.1665, 0.3367, 0.5676], ["Si", 0.3353, 0.6695, 0.567], ["Si", 0.3366, 0.1707, 0.5676], ["Si", 0.4999, 0.5009, 0.5676], ["Si", 0.6678, 0.838, 0.5668], ["Si", 0.5012, 0.0029, 0.5669], ["Si", 0.6704, 0.3419, 0.5668], ["Si", 0.8383, 0.6743, 0.5673], ["Si", 0.8333, 0.171, 0.5678], ["C", 0.1692, 0.6724, 0.5544], ["C", 0.335, 0.0036, 0.5544], ["C", 0.1688, 0.17, 0.5548], ["C", 0.3342, 0.5021, 0.5543], ["C", 0.5014, 0.8371, 0.5538], ["C", 0.501, 0.3361, 0.5539], ["C", 0.6677, 0.6695, 0.5547], ["C", 0.8345, 0.0048, 0.5542], ["C", 0.6672, 0.1709, 0.5545], ["C", 0.8364, 0.5065, 0.554], ["C", 0.0032, 0.8387, 0.5539], ["C", 0.0002, 0.3379, 0.5547], ["Si", 0.1669, 0.6677, 0.5153], ["Si", 0.3334, 0.0004, 0.5152], ["Si", 0.1671, 0.1672, 0.5154], ["Si", 0.3334, 0.5002, 0.5152], ["Si", 0.5002, 0.834, 0.515], ["Si", 0.4998, 0.3336, 0.5151], ["Si", 0.6667, 0.6669, 0.5154], ["Si", 0.8335, 0.0009, 0.5152], ["Si", 0.6667, 0.1673, 0.5152], ["Si", 0.8339, 0.5011, 0.5151], ["Si", 0.0006, 0.8341, 0.5151], ["Si", 0.9999, 0.3341, 0.5154], ["C", 0.1667, 0.5, 0.502], ["C", 0.3333, 0.8333, 0.502], ["C", 0.1667, 1.0, 0.502], ["C", 0.3333, 0.3333, 0.502], ["C", 0.5, 0.6667, 0.502], ["C", 0.5, 0.1667, 0.502], ["C", 0.6667, 0.5, 0.502], ["C", 0.8333, 0.8333, 0.502], ["C", 0.6667, 1.0, 0.502], ["C", 0.8333, 0.3333, 0.502], ["C", 0.0, 0.6667, 0.502], ["C", 0.0, 0.1667, 0.502], ["Si", 0.1667, 0.5, 0.4629], ["Si", 0.3333, 0.8333, 0.4629], ["Si", 0.1667, 1.0, 0.4629], ["Si", 0.3333, 0.3333, 0.4629], ["Si", 0.5, 0.6667, 0.4629], ["Si", 0.5, 0.1667, 0.4629], ["Si", 0.6667, 0.5, 0.4629], ["Si", 0.8333, 0.8333, 0.4629], ["Si", 0.6667, 1.0, 0.4629], ["Si", 0.8333, 0.3333, 0.4629], ["Si", 0.0, 0.6667, 0.4629], ["Si", 0.0, 0.1667, 0.4629], ["C", 0.1667, 0.6667, 0.4498], ["C", 0.3333, 0.0, 0.4498], ["C", 0.1667, 0.1667, 0.4498], ["C", 0.3333, 0.5, 0.4498], ["C", 0.5, 0.8333, 0.4498], ["C", 0.5, 0.3333, 0.4498], ["C", 0.6667, 0.6667, 0.4498], ["C", 0.8333, 0.0, 0.4498], ["C", 0.6667, 0.1667, 0.4498], ["C", 0.8333, 0.5, 0.4498], ["C", 0.0, 0.8333, 0.4498], ["C", 0.0, 0.3333, 0.4498], ["Si", 0.1667, 0.6667, 0.4107], ["Si", 0.3333, 0.0, 0.4107], ["Si", 0.1667, 0.1667, 0.4107], ["Si", 0.3333, 0.5, 0.4107], ["Si", 0.5, 0.8333, 0.4107], ["Si", 0.5, 0.3333, 0.4107], ["Si", 0.6667, 0.6667, 0.4107], ["Si", 0.8333, 0.0, 0.4107], ["Si", 0.6667, 0.1667, 0.4107], ["Si", 0.8333, 0.5, 0.4107], ["Si", 0.0, 0.8333, 0.4107], ["Si", 0.0, 0.3333, 0.4107], ["C", 1.0, 0.5, 0.3978], ["C", 0.1667, 0.8333, 0.3978], ["C", 0.0, 0.0, 0.3978], ["C", 0.1667, 0.3333, 0.3978], ["C", 0.3333, 0.6667, 0.3978], ["C", 0.3333, 0.1667, 0.3978], ["C", 0.5, 0.5, 0.3978], ["C", 0.6667, 0.8333, 0.3978], ["C", 0.5, 1.0, 0.3978], ["C", 0.6667, 0.3333, 0.3978], ["C", 0.8333, 0.6667, 0.3978], ["C", 0.8333, 0.1667, 0.3978], ["Si", 1.0, 0.5, 0.3587], ["Si", 0.1667, 0.8333, 0.3587], ["Si", 0.0, 0.0, 0.3587], ["Si", 0.1667, 0.3333, 0.3587], ["Si", 0.3333, 0.6667, 0.3587], ["Si", 0.3333, 0.1667, 0.3587], ["Si", 0.5, 0.5, 0.3587], ["Si", 0.6667, 0.8333, 0.3587], ["Si", 0.5, 1.0, 0.3587], ["Si", 0.6667, 0.3333, 0.3587], ["Si", 0.8333, 0.6667, 0.3587], ["Si", 0.8333, 0.1667, 0.3587], ["C", 0.1667, 0.6667, 0.3456], ["C", 0.3333, 0.0, 0.3456], ["C", 0.1667, 0.1667, 0.3456], ["C", 0.3333, 0.5, 0.3456], ["C", 0.5, 0.8333, 0.3456], ["C", 0.5, 0.3333, 0.3456], ["C", 0.6667, 0.6667, 0.3456], ["C", 0.8333, 0.0, 0.3456], ["C", 0.6667, 0.1667, 0.3456], ["C", 0.8333, 0.5, 0.3456], ["C", 0.0, 0.8333, 0.3456], ["C", 0.0, 0.3333, 0.3456], ["H", 0.1667, 0.6667, 0.3235], ["H", 0.3333, 0.0, 0.3235], ["H", 0.1667, 0.1667, 0.3235], ["H", 0.3333, 0.5, 0.3235], ["H", 0.5, 0.8333, 0.3235], ["H", 0.5, 0.3333, 0.3235], ["H", 0.6667, 0.6667, 0.3235], ["H", 0.8333, 0.0, 0.3235], ["H", 0.6667, 0.1667, 0.3235], ["H", 0.8333, 0.5, 0.3235], ["H", 0.0, 0.8333, 0.3235], ["H", 0.0, 0.3333, 0.3235], ["Si", 0.0004, 0.5012, 0.0004], ["Si", 0.1692, 0.8376, 0.0004], ["Si", 0.0013, 0.0025, 0.0003], ["Si", 0.1686, 0.3353, 0.9997], ["Si", 0.3311, 0.6672, 0.9982], ["Si", 0.334, 0.1678, 0.0008], ["Si", 0.5009, 0.5047, 0.0014], ["Si", 0.6664, 0.8354, 0.9999], ["Si", 0.498, 0.0007, 0.0003], ["Si", 0.6675, 0.3367, 0.0003], ["Si", 0.8335, 0.6702, 0.0005], ["Si", 0.8348, 0.1709, 0.9985], ["C", 0.1671, 0.6693, 0.0126], ["C", 0.3339, 0.0021, 0.0136], ["C", 0.1682, 0.1686, 0.0131], ["C", 0.3326, 0.5027, 0.013], ["C", 0.4986, 0.834, 0.0123], ["C", 0.5002, 0.3354, 0.0132], ["C", 0.6681, 0.6705, 0.0137], ["C", 0.8335, 0.0034, 0.0123], ["C", 0.667, 0.168, 0.0124], ["C", 0.8336, 0.5025, 0.013], ["C", 0.0016, 0.8358, 0.0133], ["C", 0.0007, 0.3344, 0.0127], ["Si", 0.167, 0.6671, 0.0518], ["Si", 0.3333, 0.0002, 0.0524], ["Si", 0.167, 0.1671, 0.0521], ["Si", 0.3328, 0.5007, 0.0519], ["Si", 0.4995, 0.8331, 0.0517], ["Si", 0.5, 0.3336, 0.0522], ["Si", 0.6671, 0.6675, 0.0523], ["Si", 0.8332, 0.0008, 0.0517], ["Si", 0.667, 0.1667, 0.0518], ["Si", 0.8334, 0.5005, 0.052], ["Si", 0.0003, 0.8337, 0.0521], ["Si", 1.0, 0.3332, 0.0518], ["C", 0.1667, 0.5, 0.065], ["C", 0.3333, 0.8333, 0.065], ["C", 0.1667, 1.0, 0.065], ["C", 0.3333, 0.3333, 0.065], ["C", 0.5, 0.6667, 0.065], ["C", 0.5, 0.1667, 0.065], ["C", 0.6667, 0.5, 0.065], ["C", 0.8333, 0.8333, 0.065], ["C", 0.6667, 1.0, 0.065], ["C", 0.8333, 0.3333, 0.065], ["C", 0.0, 0.6667, 0.065], ["C", 0.0, 0.1667, 0.065], ["Si", 0.1667, 0.5, 0.1042], ["Si", 0.3333, 0.8333, 0.1042], ["Si", 0.1667, 1.0, 0.1042], ["Si", 0.3333, 0.3333, 0.1042], ["Si", 0.5, 0.6667, 0.1042], ["Si", 0.5, 0.1667, 0.1042], ["Si", 0.6667, 0.5, 0.1042], ["Si", 0.8333, 0.8333, 0.1042], ["Si", 0.6667, 1.0, 0.1042], ["Si", 0.8333, 0.3333, 0.1042], ["Si", 0.0, 0.6667, 0.1042], ["Si", 0.0, 0.1667, 0.1042], ["C", 0.1667, 0.6667, 0.1173], ["C", 0.3333, 0.0, 0.1173], ["C", 0.1667, 0.1667, 0.1173], ["C", 0.3333, 0.5, 0.1173], ["C", 0.5, 0.8333, 0.1173], ["C", 0.5, 0.3333, 0.1173], ["C", 0.6667, 0.6667, 0.1173], ["C", 0.8333, 0.0, 0.1173], ["C", 0.6667, 0.1667, 0.1173], ["C", 0.8333, 0.5, 0.1173], ["C", 0.0, 0.8333, 0.1173], ["C", 0.0, 0.3333, 0.1173], ["Si", 0.1667, 0.6667, 0.1563], ["Si", 0.3333, 0.0, 0.1563], ["Si", 0.1667, 0.1667, 0.1563], ["Si", 0.3333, 0.5, 0.1563], ["Si", 0.5, 0.8333, 0.1563], ["Si", 0.5, 0.3333, 0.1563], ["Si", 0.6667, 0.6667, 0.1563], ["Si", 0.8333, 0.0, 0.1563], ["Si", 0.6667, 0.1667, 0.1563], ["Si", 0.8333, 0.5, 0.1563], ["Si", 0.0, 0.8333, 0.1563], ["Si", 0.0, 0.3333, 0.1563], ["C", 1.0, 0.5, 0.1692], ["C", 0.1667, 0.8333, 0.1692], ["C", 0.0, 0.0, 0.1692], ["C", 0.1667, 0.3333, 0.1692], ["C", 0.3333, 0.6667, 0.1692], ["C", 0.3333, 0.1667, 0.1692], ["C", 0.5, 0.5, 0.1692], ["C", 0.6667, 0.8333, 0.1692], ["C", 0.5, 1.0, 0.1692], ["C", 0.6667, 0.3333, 0.1692], ["C", 0.8333, 0.6667, 0.1692], ["C", 0.8333, 0.1667, 0.1692], ["Si", 1.0, 0.5, 0.2084], ["Si", 0.1667, 0.8333, 0.2084], ["Si", 0.0, 0.0, 0.2084], ["Si", 0.1667, 0.3333, 0.2084], ["Si", 0.3333, 0.6667, 0.2084], ["Si", 0.3333, 0.1667, 0.2084], ["Si", 0.5, 0.5, 0.2084], ["Si", 0.6667, 0.8333, 0.2084], ["Si", 0.5, 1.0, 0.2084], ["Si", 0.6667, 0.3333, 0.2084], ["Si", 0.8333, 0.6667, 0.2084], ["Si", 0.8333, 0.1667, 0.2084], ["C", 0.1667, 0.6667, 0.2215], ["C", 0.3333, 0.0, 0.2215], ["C", 0.1667, 0.1667, 0.2215], ["C", 0.3333, 0.5, 0.2215], ["C", 0.5, 0.8333, 0.2215], ["C", 0.5, 0.3333, 0.2215], ["C", 0.6667, 0.6667, 0.2215], ["C", 0.8333, 0.0, 0.2215], ["C", 0.6667, 0.1667, 0.2215], ["C", 0.8333, 0.5, 0.2215], ["C", 0.0, 0.8333, 0.2215], ["C", 0.0, 0.3333, 0.2215], ["H", 0.1667, 0.6667, 0.2436], ["H", 0.3333, 0.0, 0.2436], ["H", 0.1667, 0.1667, 0.2436], ["H", 0.3333, 0.5, 0.2436], ["H", 0.5, 0.8333, 0.2436], ["H", 0.5, 0.3333, 0.2436], ["H", 0.6667, 0.6667, 0.2436], ["H", 0.8333, 0.0, 0.2436], ["H", 0.6667, 0.1667, 0.2436], ["H", 0.8333, 0.5, 0.2436], ["H", 0.0, 0.8333, 0.2436], ["H", 0.0, 0.3333, 0.2436], ["O", 0.8489, 0.1114, 0.8661], ["O", 0.351, 0.6495, 0.6957], ["O", 0.1035, 0.593, 0.7529], ["O", 0.7176, 0.3318, 0.7045], ["Zn", 0.9739, 0.6588, 0.7558], ["O", 0.7325, 0.1796, 0.8199], ["Zn", 0.6847, 0.0207, 0.6259], ["O", 0.6611, 0.3345, 0.9663], ["O", 0.1651, 0.327, 0.9659], ["Zn", 0.5273, 0.9582, 0.7804], ["Zn", 0.6179, 0.4828, 0.8274], ["Zn", 0.2526, 0.1867, 0.859], ["O", 0.6594, 0.0053, 0.714], ["O", 0.6711, 0.3538, 0.6005], ["Zn", 0.4554, 0.2314, 0.7726], ["Zn", 0.3151, 0.3503, 0.6262], ["Zn", 0.1, 0.9858, 0.7735], ["Zn", 0.4464, 0.8038, 0.8359], ["Zn", 0.6766, 0.7587, 0.8078], ["O", 0.3439, 0.6751, 0.6005], ["O", 0.2034, 0.1801, 0.6505], ["O", 0.6464, 0.8558, 0.8415], ["Ta", 0.1659, 0.4859, 0.8344], ["O", 0.6717, 0.6687, 0.6441], ["O", 0.5175, 0.5654, 0.8004], ["Zn", 0.5205, 0.1846, 0.6192], ["O", 0.0142, 0.695, 0.8617], ["Zn", 0.4591, 0.5629, 0.8787], ["O", 0.7929, 0.6634, 0.8131], ["O", 0.3614, 0.5182, 0.6494], ["Zn", 0.8372, 0.8428, 0.9479], ["O", 0.2968, 0.8357, 0.9151], ["Zn", 0.4686, 0.974, 0.7263], ["O", 0.6677, 0.8448, 0.6007], ["O", 0.9511, 0.9724, 0.7496], ["O", 0.6288, 0.3657, 0.7972], ["O", 0.8682, 0.2494, 0.7606], ["Zn", 0.1924, 0.9034, 0.6728], ["O", 0.3418, 0.6156, 0.8523], ["O", 0.0026, 0.0025, 0.9667], ["O", 0.9948, 0.9986, 0.601], ["Zn", 0.6637, 0.1708, 0.9477], ["Zn", 0.6706, 0.5442, 0.7764], ["O", 0.9567, 0.0871, 0.8099], ["O", 0.3805, 0.8215, 0.7533], ["Zn", 0.9884, 0.7031, 0.8213], ["O", 0.0065, 0.5176, 0.6015], ["O", 0.2516, 0.4409, 0.7424], ["O", 0.0246, 0.8553, 0.6533], ["O", 0.1727, 0.847, 0.6023], ["Ta", 0.9511, 0.0641, 0.8912], ["Zn", 0.3678, 0.4665, 0.7749], ["Zn", 0.0822, 0.8597, 0.8911], ["O", 0.8345, 0.1853, 0.9641], ["O", 0.0108, 0.4342, 0.8588], ["Zn", 0.5122, 0.2178, 0.6834], ["O", 0.8407, 0.6803, 0.9666], ["Zn", 0.1623, 0.2256, 0.8087], ["Zn", 0.2052, 0.5429, 0.6638], ["O", 0.4481, 0.3586, 0.9134], ["O", 0.1815, 0.8471, 0.966], ["O", 0.3335, 0.6663, 0.9646], ["O", 0.7168, 0.7505, 0.6963], ["Zn", 0.015, 0.6748, 0.6273], ["Zn", 0.0206, 0.35, 0.944], ["Zn", 0.4029, 0.833, 0.6777], ["Zn", 0.8629, 0.0665, 0.7668], ["Ta", 0.9555, 0.533, 0.8866], ["O", 0.1963, 0.0243, 0.9203], ["O", 0.4339, 0.6374, 0.911], ["Ta", 0.5423, 0.3034, 0.889], ["O", 0.4865, 0.0055, 0.9661], ["O", 0.5562, 0.4644, 0.8649], ["O", 0.1986, 0.3162, 0.8459], ["O", 0.5004, 0.0037, 0.6015], ["O", 0.2144, 0.7381, 0.654], ["Ta", 0.3321, 0.986, 0.9373], ["O", 0.7559, 0.3936, 0.8897], ["O", 0.3698, 0.9995, 0.6931], ["O", 0.0722, 0.0158, 0.8705], ["O", 0.4971, 0.4943, 0.6016], ["O", 0.4944, 0.3991, 0.6925], ["Zn", 0.2363, 0.7631, 0.7851], ["Zn", 0.8137, 0.3612, 0.6656], ["Zn", 0.7284, 0.2681, 0.7856], ["O", 0.3926, 0.8926, 0.8104], ["O", 0.7952, 0.6281, 0.7434], ["O", 0.5053, 0.5089, 0.9679], ["Zn", 0.5213, 0.5918, 0.6758], ["O", 0.8303, 0.1764, 0.6018], ["Zn", 0.7398, 0.2003, 0.7273], ["O", 0.6664, 0.8302, 0.9661], ["Zn", 0.699, 0.9254, 0.6814], ["O", 0.8501, 0.6858, 0.601], ["O", 0.4099, 0.1632, 0.8657], ["Zn", 0.1575, 0.1598, 0.9451], ["O", 0.3352, 0.1637, 0.9662], ["O", 0.1249, 0.6157, 0.8159], ["O", 0.9666, 0.6831, 0.9122], ["O", 0.5401, 0.8648, 0.6499], ["O", 0.6182, 0.204, 0.6529], ["O", 0.6954, 0.9371, 0.7899], ["O", 0.0096, 0.3599, 0.6589], ["Zn", 0.0674, 0.4037, 0.7622], ["Zn", 0.0263, 0.1753, 0.6561], ["Zn", 0.2683, 0.6442, 0.9236], ["O", 0.8362, 0.9007, 0.9107], ["Zn", 0.5076, 0.6662, 0.947], ["O", 0.171, 0.4083, 0.7971], ["Zn", 0.9992, 0.6631, 0.9498], ["O", 0.8392, 0.0124, 0.6518], ["O", 0.0731, 0.8049, 0.785], ["O", 0.1594, 0.336, 0.6013], ["Zn", 0.3653, 0.3996, 0.7189], ["Zn", 0.8311, 0.8562, 0.6243], ["O", 0.0689, 0.5, 0.9131], ["O", 0.5598, 0.1329, 0.7585], ["Zn", 0.8172, 0.8165, 0.7293], ["O", 0.0016, 0.5012, 0.9666], ["Ta", 0.7856, 0.0481, 0.8282], ["Zn", 0.1545, 0.0231, 0.6238], ["Zn", 0.2824, 0.6438, 0.7317], ["Zn", 0.6935, 0.521, 0.6223], ["O", 0.5182, 0.1488, 0.9194], ["Zn", 0.9971, 0.3494, 0.6183], ["O", 0.3425, 0.1706, 0.6021], ["O", 0.2601, 0.1628, 0.7851], ["Zn", 0.338, 0.8276, 0.6208], ["O", 0.8492, 0.548, 0.653], ["O", 0.0488, 0.2113, 0.9164], ["Zn", 0.5031, 0.3494, 0.9503], ["Zn", 0.6573, 0.4598, 0.7202], ["Zn", 0.8343, 0.7079, 0.6697], ["Zn", 0.5031, 0.6752, 0.6232], ["O", 0.499, 0.4069, 0.7501]]}, "structure_after_r2scan": {"lattice_angstrom": [[9.228, 5.328, 0.0], [-9.228, 5.328, 0.0], [0.0, 0.0, 48.327]], "sites_fractional": [["Si", 0.001, 0.5028, 0.5673], ["Si", 0.1666, 0.8349, 0.5673], ["Si", 0.9989, 0.9996, 0.5672], ["Si", 0.1658, 0.3327, 0.5672], ["Si", 0.3343, 0.6643, 0.5666], ["Si", 0.3357, 0.1672, 0.5672], ["Si", 0.499, 0.4971, 0.567], ["Si", 0.6659, 0.8334, 0.5667], ["Si", 0.499, 0.9971, 0.5666], ["Si", 0.6685, 0.3363, 0.5664], ["Si", 0.837, 0.6697, 0.5669], ["Si", 0.8306, 0.1648, 0.5677], ["C", 0.1679, 0.6684, 0.5545], ["C", 0.3336, 0.9999, 0.5543], ["C", 0.1676, 0.1663, 0.5547], ["C", 0.333, 0.498, 0.5539], ["C", 0.4999, 0.8326, 0.5536], ["C", 0.5003, 0.3325, 0.5537], ["C", 0.6669, 0.6661, 0.5546], ["C", 0.833, 0.0002, 0.5542], ["C", 0.6654, 0.1662, 0.5545], ["C", 0.835, 0.5021, 0.5539], ["C", 0.0017, 0.8351, 0.5538], ["C", 0.9985, 0.3332, 0.5547], ["Si", 0.1668, 0.6671, 0.5152], ["Si", 0.3332, 0.9999, 0.5151], ["Si", 0.167, 0.1665, 0.5153], ["Si", 0.3332, 0.4995, 0.515], ["Si", 0.5, 0.8333, 0.5149], ["Si", 0.4997, 0.333, 0.5149], ["Si", 0.6666, 0.6664, 0.5153], ["Si", 0.8333, 0.0001, 0.5152], ["Si", 0.6663, 0.1664, 0.5152], ["Si", 0.8336, 0.5004, 0.515], ["Si", 0.0004, 0.8336, 0.515], ["Si", 0.9995, 0.3332, 0.5154], ["C", 0.1667, 0.5, 0.502], ["C", 0.3333, 0.8333, 0.502], ["C", 0.1667, 1.0, 0.502], ["C", 0.3333, 0.3333, 0.502], ["C", 0.5, 0.6667, 0.502], ["C", 0.5, 0.1667, 0.502], ["C", 0.6667, 0.5, 0.502], ["C", 0.8333, 0.8333, 0.502], ["C", 0.6667, 1.0, 0.502], ["C", 0.8333, 0.3333, 0.502], ["C", 0.0, 0.6667, 0.502], ["C", 0.0, 0.1667, 0.502], ["Si", 0.1667, 0.5, 0.4629], ["Si", 0.3333, 0.8333, 0.4629], ["Si", 0.1667, 1.0, 0.4629], ["Si", 0.3333, 0.3333, 0.4629], ["Si", 0.5, 0.6667, 0.4629], ["Si", 0.5, 0.1667, 0.4629], ["Si", 0.6667, 0.5, 0.4629], ["Si", 0.8333, 0.8333, 0.4629], ["Si", 0.6667, 1.0, 0.4629], ["Si", 0.8333, 0.3333, 0.4629], ["Si", 0.0, 0.6667, 0.4629], ["Si", 0.0, 0.1667, 0.4629], ["C", 0.1667, 0.6667, 0.4498], ["C", 0.3333, 0.0, 0.4498], ["C", 0.1667, 0.1667, 0.4498], ["C", 0.3333, 0.5, 0.4498], ["C", 0.5, 0.8333, 0.4498], ["C", 0.5, 0.3333, 0.4498], ["C", 0.6667, 0.6667, 0.4498], ["C", 0.8333, 0.0, 0.4498], ["C", 0.6667, 0.1667, 0.4498], ["C", 0.8333, 0.5, 0.4498], ["C", 0.0, 0.8333, 0.4498], ["C", 0.0, 0.3333, 0.4498], ["Si", 0.1667, 0.6667, 0.4107], ["Si", 0.3333, 0.0, 0.4107], ["Si", 0.1667, 0.1667, 0.4107], ["Si", 0.3333, 0.5, 0.4107], ["Si", 0.5, 0.8333, 0.4107], ["Si", 0.5, 0.3333, 0.4107], ["Si", 0.6667, 0.6667, 0.4107], ["Si", 0.8333, 0.0, 0.4107], ["Si", 0.6667, 0.1667, 0.4107], ["Si", 0.8333, 0.5, 0.4107], ["Si", 0.0, 0.8333, 0.4107], ["Si", 0.0, 0.3333, 0.4107], ["C", 1.0, 0.5, 0.3978], ["C", 0.1667, 0.8333, 0.3978], ["C", 0.0, 0.0, 0.3978], ["C", 0.1667, 0.3333, 0.3978], ["C", 0.3333, 0.6667, 0.3978], ["C", 0.3333, 0.1667, 0.3978], ["C", 0.5, 0.5, 0.3978], ["C", 0.6667, 0.8333, 0.3978], ["C", 0.5, 1.0, 0.3978], ["C", 0.6667, 0.3333, 0.3978], ["C", 0.8333, 0.6667, 0.3978], ["C", 0.8333, 0.1667, 0.3978], ["Si", 1.0, 0.5, 0.3587], ["Si", 0.1667, 0.8333, 0.3587], ["Si", 0.0, 0.0, 0.3587], ["Si", 0.1667, 0.3333, 0.3587], ["Si", 0.3333, 0.6667, 0.3587], ["Si", 0.3333, 0.1667, 0.3587], ["Si", 0.5, 0.5, 0.3587], ["Si", 0.6667, 0.8333, 0.3587], ["Si", 0.5, 1.0, 0.3587], ["Si", 0.6667, 0.3333, 0.3587], ["Si", 0.8333, 0.6667, 0.3587], ["Si", 0.8333, 0.1667, 0.3587], ["C", 0.1667, 0.6667, 0.3456], ["C", 0.3333, 0.0, 0.3456], ["C", 0.1667, 0.1667, 0.3456], ["C", 0.3333, 0.5, 0.3456], ["C", 0.5, 0.8333, 0.3456], ["C", 0.5, 0.3333, 0.3456], ["C", 0.6667, 0.6667, 0.3456], ["C", 0.8333, 0.0, 0.3456], ["C", 0.6667, 0.1667, 0.3456], ["C", 0.8333, 0.5, 0.3456], ["C", 0.0, 0.8333, 0.3456], ["C", 0.0, 0.3333, 0.3456], ["H", 0.1667, 0.6667, 0.3235], ["H", 0.3333, 0.0, 0.3235], ["H", 0.1667, 0.1667, 0.3235], ["H", 0.3333, 0.5, 0.3235], ["H", 0.5, 0.8333, 0.3235], ["H", 0.5, 0.3333, 0.3235], ["H", 0.6667, 0.6667, 0.3235], ["H", 0.8333, 0.0, 0.3235], ["H", 0.6667, 0.1667, 0.3235], ["H", 0.8333, 0.5, 0.3235], ["H", 0.0, 0.8333, 0.3235], ["H", 0.0, 0.3333, 0.3235], ["Si", 0.9995, 0.4982, 0.0001], ["Si", 0.1659, 0.8337, 0.0005], ["Si", 0.0005, 0.0007, 0.0009], ["Si", 0.168, 0.3335, 0.0001], ["Si", 0.3307, 0.6652, 0.9982], ["Si", 0.333, 0.1651, 0.0008], ["Si", 0.4998, 0.5017, 0.0011], ["Si", 0.6655, 0.8337, 0.0], ["Si", 0.4942, 0.9963, 0.0004], ["Si", 0.6662, 0.334, 0.9999], ["Si", 0.8322, 0.6669, 0.0006], ["Si", 0.8333, 0.1675, 0.9989], ["C", 0.1659, 0.6667, 0.0124], ["C", 0.3313, 0.9989, 0.0136], ["C", 0.1678, 0.1671, 0.0132], ["C", 0.3324, 0.5011, 0.0129], ["C", 0.4977, 0.8319, 0.0123], ["C", 0.4995, 0.3333, 0.013], ["C", 0.6667, 0.668, 0.0134], ["C", 0.8325, 0.0011, 0.0125], ["C", 0.6648, 0.1649, 0.0121], ["C", 0.8328, 0.4997, 0.0127], ["C", 0.9998, 0.8332, 0.0133], ["C", 0.9997, 0.3321, 0.0127], ["Si", 0.1668, 0.6666, 0.0518], ["Si", 0.3327, 0.9996, 0.0524], ["Si", 0.167, 0.1669, 0.0522], ["Si", 0.3329, 0.5004, 0.0519], ["Si", 0.4994, 0.8327, 0.0517], ["Si", 0.4998, 0.3332, 0.0522], ["Si", 0.6668, 0.6671, 0.0522], ["Si", 0.8329, 0.0004, 0.0519], ["Si", 0.6665, 0.1661, 0.0517], ["Si", 0.8332, 0.4999, 0.052], ["Si", 0.0, 0.8331, 0.0522], ["Si", 0.9998, 0.3328, 0.0519], ["C", 0.1667, 0.5, 0.065], ["C", 0.3333, 0.8333, 0.065], ["C", 0.1667, 1.0, 0.065], ["C", 0.3333, 0.3333, 0.065], ["C", 0.5, 0.6667, 0.065], ["C", 0.5, 0.1667, 0.065], ["C", 0.6667, 0.5, 0.065], ["C", 0.8333, 0.8333, 0.065], ["C", 0.6667, 1.0, 0.065], ["C", 0.8333, 0.3333, 0.065], ["C", 0.0, 0.6667, 0.065], ["C", 0.0, 0.1667, 0.065], ["Si", 0.1667, 0.5, 0.1042], ["Si", 0.3333, 0.8333, 0.1042], ["Si", 0.1667, 1.0, 0.1042], ["Si", 0.3333, 0.3333, 0.1042], ["Si", 0.5, 0.6667, 0.1042], ["Si", 0.5, 0.1667, 0.1042], ["Si", 0.6667, 0.5, 0.1042], ["Si", 0.8333, 0.8333, 0.1042], ["Si", 0.6667, 1.0, 0.1042], ["Si", 0.8333, 0.3333, 0.1042], ["Si", 0.0, 0.6667, 0.1042], ["Si", 0.0, 0.1667, 0.1042], ["C", 0.1667, 0.6667, 0.1173], ["C", 0.3333, 0.0, 0.1173], ["C", 0.1667, 0.1667, 0.1173], ["C", 0.3333, 0.5, 0.1173], ["C", 0.5, 0.8333, 0.1173], ["C", 0.5, 0.3333, 0.1173], ["C", 0.6667, 0.6667, 0.1173], ["C", 0.8333, 0.0, 0.1173], ["C", 0.6667, 0.1667, 0.1173], ["C", 0.8333, 0.5, 0.1173], ["C", 0.0, 0.8333, 0.1173], ["C", 0.0, 0.3333, 0.1173], ["Si", 0.1667, 0.6667, 0.1563], ["Si", 0.3333, 0.0, 0.1563], ["Si", 0.1667, 0.1667, 0.1563], ["Si", 0.3333, 0.5, 0.1563], ["Si", 0.5, 0.8333, 0.1563], ["Si", 0.5, 0.3333, 0.1563], ["Si", 0.6667, 0.6667, 0.1563], ["Si", 0.8333, 0.0, 0.1563], ["Si", 0.6667, 0.1667, 0.1563], ["Si", 0.8333, 0.5, 0.1563], ["Si", 0.0, 0.8333, 0.1563], ["Si", 0.0, 0.3333, 0.1563], ["C", 1.0, 0.5, 0.1692], ["C", 0.1667, 0.8333, 0.1692], ["C", 0.0, 0.0, 0.1692], ["C", 0.1667, 0.3333, 0.1692], ["C", 0.3333, 0.6667, 0.1692], ["C", 0.3333, 0.1667, 0.1692], ["C", 0.5, 0.5, 0.1692], ["C", 0.6667, 0.8333, 0.1692], ["C", 0.5, 1.0, 0.1692], ["C", 0.6667, 0.3333, 0.1692], ["C", 0.8333, 0.6667, 0.1692], ["C", 0.8333, 0.1667, 0.1692], ["Si", 1.0, 0.5, 0.2084], ["Si", 0.1667, 0.8333, 0.2084], ["Si", 0.0, 0.0, 0.2084], ["Si", 0.1667, 0.3333, 0.2084], ["Si", 0.3333, 0.6667, 0.2084], ["Si", 0.3333, 0.1667, 0.2084], ["Si", 0.5, 0.5, 0.2084], ["Si", 0.6667, 0.8333, 0.2084], ["Si", 0.5, 1.0, 0.2084], ["Si", 0.6667, 0.3333, 0.2084], ["Si", 0.8333, 0.6667, 0.2084], ["Si", 0.8333, 0.1667, 0.2084], ["C", 0.1667, 0.6667, 0.2215], ["C", 0.3333, 0.0, 0.2215], ["C", 0.1667, 0.1667, 0.2215], ["C", 0.3333, 0.5, 0.2215], ["C", 0.5, 0.8333, 0.2215], ["C", 0.5, 0.3333, 0.2215], ["C", 0.6667, 0.6667, 0.2215], ["C", 0.8333, 0.0, 0.2215], ["C", 0.6667, 0.1667, 0.2215], ["C", 0.8333, 0.5, 0.2215], ["C", 0.0, 0.8333, 0.2215], ["C", 0.0, 0.3333, 0.2215], ["H", 0.1667, 0.6667, 0.2436], ["H", 0.3333, 0.0, 0.2436], ["H", 0.1667, 0.1667, 0.2436], ["H", 0.3333, 0.5, 0.2436], ["H", 0.5, 0.8333, 0.2436], ["H", 0.5, 0.3333, 0.2436], ["H", 0.6667, 0.6667, 0.2436], ["H", 0.8333, 0.0, 0.2436], ["H", 0.6667, 0.1667, 0.2436], ["H", 0.8333, 0.5, 0.2436], ["H", 0.0, 0.8333, 0.2436], ["H", 0.0, 0.3333, 0.2436], ["O", 0.878, 0.0316, 0.8647], ["O", 0.307, 0.6018, 0.6965], ["O", 0.0721, 0.5064, 0.754], ["O", 0.7061, 0.265, 0.7043], ["Zn", 0.9513, 0.5819, 0.7573], ["O", 0.7382, 0.0998, 0.8216], ["Zn", 0.6765, 0.0124, 0.6274], ["O", 0.6591, 0.329, 0.9658], ["O", 0.1671, 0.3271, 0.9662], ["Zn", 0.5151, 0.8727, 0.7816], ["Zn", 0.607, 0.4098, 0.8273], ["Zn", 0.2721, 0.1223, 0.857], ["O", 0.6385, 0.9456, 0.7136], ["O", 0.6688, 0.3431, 0.6003], ["Zn", 0.4401, 0.1496, 0.7737], ["Zn", 0.3115, 0.3301, 0.6245], ["Zn", 0.0782, 0.9074, 0.7761], ["Zn", 0.4383, 0.7274, 0.8381], ["Zn", 0.6646, 0.6784, 0.8075], ["O", 0.3416, 0.6639, 0.6002], ["O", 0.1971, 0.1602, 0.6496], ["O", 0.6389, 0.7772, 0.8419], ["Ta", 0.1575, 0.4063, 0.8363], ["O", 0.6704, 0.6517, 0.6435], ["O", 0.5057, 0.4866, 0.7993], ["Zn", 0.5186, 0.173, 0.6182], ["O", 0.0252, 0.6282, 0.8597], ["Zn", 0.4606, 0.5147, 0.8846], ["O", 0.7828, 0.5846, 0.8115], ["O", 0.3608, 0.4962, 0.6493], ["Zn", 0.8383, 0.8434, 0.9496], ["O", 0.2728, 0.8219, 0.9134], ["Zn", 0.4482, 0.8968, 0.728], ["O", 0.6629, 0.836, 0.6007], ["O", 0.9426, 0.8995, 0.7493], ["O", 0.6157, 0.2871, 0.7979], ["O", 0.8537, 0.1708, 0.7618], ["Zn", 0.1852, 0.8627, 0.6733], ["O", 0.3322, 0.5378, 0.8537], ["O", 0.0036, 0.0023, 0.9673], ["O", 0.9942, 0.9924, 0.6011], ["Zn", 0.6561, 0.1584, 0.9492], ["Zn", 0.651, 0.4588, 0.7753], ["O", 0.9483, 0.9899, 0.8081], ["O", 0.36, 0.7442, 0.755], ["Zn", 0.9766, 0.6237, 0.8209], ["O", 0.0036, 0.5073, 0.6013], ["O", 0.2386, 0.3721, 0.7424], ["O", 0.0218, 0.8308, 0.6541], ["O", 0.1695, 0.8406, 0.6021], ["Ta", 0.9969, 0.0213, 0.8924], ["Zn", 0.3496, 0.3835, 0.775], ["Zn", 0.1063, 0.796, 0.8877], ["O", 0.8321, 0.1781, 0.9642], ["O", 0.0059, 0.3625, 0.861], ["Zn", 0.5245, 0.1296, 0.6836], ["O", 0.8375, 0.6743, 0.9665], ["Zn", 0.149, 0.1427, 0.8107], ["Zn", 0.1925, 0.5027, 0.6632], ["O", 0.4597, 0.3498, 0.9113], ["O", 0.1731, 0.8408, 0.9657], ["O", 0.3349, 0.6657, 0.9644], ["O", 0.705, 0.7062, 0.6964], ["Zn", 0.0098, 0.6562, 0.6272], ["Zn", 0.0142, 0.3324, 0.9451], ["Zn", 0.3863, 0.778, 0.6766], ["Zn", 0.8505, 0.989, 0.7671], ["Ta", 0.9608, 0.4792, 0.887], ["O", 0.1965, 0.0304, 0.9201], ["O", 0.4412, 0.6337, 0.9105], ["Ta", 0.5547, 0.276, 0.8893], ["O", 0.4762, 0.9951, 0.966], ["O", 0.5643, 0.4286, 0.8645], ["O", 0.1886, 0.2357, 0.8474], ["O", 0.4944, 0.9914, 0.6013], ["O", 0.2062, 0.7098, 0.6518], ["Ta", 0.3168, 0.9755, 0.9378], ["O", 0.7595, 0.3423, 0.8912], ["O", 0.3595, 0.9465, 0.6951], ["O", 0.1012, 0.9511, 0.8692], ["O", 0.4959, 0.4876, 0.601], ["O", 0.4933, 0.3649, 0.692], ["Zn", 0.2242, 0.6866, 0.7874], ["Zn", 0.8115, 0.3338, 0.6641], ["Zn", 0.7102, 0.1806, 0.7886], ["O", 0.3838, 0.8145, 0.8123], ["O", 0.7766, 0.5558, 0.743], ["O", 0.5036, 0.504, 0.9673], ["Zn", 0.5235, 0.5411, 0.6732], ["O", 0.8254, 0.1644, 0.6017], ["Zn", 0.7264, 0.1362, 0.7293], ["O", 0.6665, 0.8313, 0.9659], ["Zn", 0.6882, 0.8787, 0.6802], ["O", 0.8489, 0.6777, 0.6009], ["O", 0.4479, 0.1357, 0.8635], ["Zn", 0.1596, 0.162, 0.9466], ["O", 0.3345, 0.1587, 0.966], ["O", 0.1147, 0.5302, 0.8158], ["O", 0.9628, 0.6331, 0.9099], ["O", 0.5332, 0.8377, 0.6503], ["O", 0.6257, 0.1652, 0.6497], ["O", 0.6845, 0.8547, 0.7898], ["O", 1.0, 0.3302, 0.6577], ["Zn", 0.0527, 0.3259, 0.7647], ["Zn", 0.0173, 0.1467, 0.6541], ["Zn", 0.2732, 0.638, 0.9243], ["O", 0.8682, 0.8631, 0.9111], ["Zn", 0.5099, 0.6647, 0.9473], ["O", 0.1593, 0.3241, 0.7983], ["Zn", 0.9799, 0.643, 0.9486], ["O", 0.8292, 0.9871, 0.6517], ["O", 0.062, 0.7277, 0.7856], ["O", 0.1593, 0.3295, 0.601], ["Zn", 0.3571, 0.3397, 0.7185], ["Zn", 0.8254, 0.8431, 0.6224], ["O", 0.0863, 0.4704, 0.9133], ["O", 0.5466, 0.0531, 0.7607], ["Zn", 0.8017, 0.7462, 0.7294], ["O", 0.0007, 0.4943, 0.9662], ["Ta", 0.7873, 0.9645, 0.8296], ["Zn", 0.1528, 0.0046, 0.6231], ["Zn", 0.2487, 0.5672, 0.7328], ["Zn", 0.69, 0.5089, 0.6207], ["O", 0.5073, 0.1283, 0.9203], ["Zn", 0.9933, 0.3362, 0.6169], ["O", 0.3425, 0.1665, 0.6019], ["O", 0.2477, 0.0815, 0.7869], ["Zn", 0.3292, 0.8135, 0.6194], ["O", 0.8404, 0.5193, 0.653], ["O", 0.0495, 0.1811, 0.9148], ["Zn", 0.5014, 0.3456, 0.9495], ["Zn", 0.641, 0.3912, 0.7189], ["Zn", 0.832, 0.6841, 0.6688], ["Zn", 0.4982, 0.6616, 0.6231], ["O", 0.4783, 0.3198, 0.7497]]}, "definitions": "The barrier for holes is the channel's valence edge less the insulator's, and that for electrons is the insulator's conduction edge less the channel's. By our own rule, the glass's valence edge passes over one filled level for every 20 anions, which in oxides usually puts it 0.2 to 0.7 eV under the highest, and with nitrogen can put it further. Its conduction edge passes over up to as many empty levels that are spread over fewer than ten atoms.", "run_times": ["r²SCAN and HSE06 on the channel's crystal (8 atoms): 8 s on 16 vCPUs (Intel Xeon).", "melt, quench and vibrations of the glass with PET-MAD, 6 runs (131 atoms): 2,982 to 3,126 s each on 4 vCPUs (AMD EPYC).", "r²SCAN relaxation of the glass in the DFT code, 6 runs (131 atoms): 144 to 1,215 s each on 16 vCPUs (AMD EPYC, Intel Xeon).", "levels of the glass in the DFT code, once with HSE06 and twice with dielectric-dependent PBE0, 6 runs (131 atoms): 438 to 1,562 s each on 16 vCPUs (AMD EPYC, Intel Xeon).", "melt and quench of the insulator on the channel with PET-MAD, 10 runs (303 atoms): 1,312 to 2,355 s each on 16 vCPUs (AMD EPYC).", "r²SCAN relaxation of the stack in the DFT code, 10 runs (399 atoms): 223 to 503 s each on 16 vCPUs (AMD EPYC, Intel Xeon)."]}